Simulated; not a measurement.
{"formula": "Ba3Lu4O9", "space_group": "R32", "property": "lattice thermal conductivity", "of": {"temperature_K": 300}, "method": {"name": "the phonons' Boltzmann equation with three-phonon, four-phonon and isotope scattering, and wave-like tunnelling between branches, on forces from r²SCAN", "program": "The DFT code, phono3py 4.13 and FourPhonon 1.3, with our own scripts for the force constants", "known_error": "In our tests near 300 K, some in PBEsol, crystals that were too anharmonic for this method or had imaginary modes came out at 0.3 to 4 times the measured value."}, "notes": ["The crystal is taken as perfectly ordered, and any mixing of its elements on one kind of site, as in a solid solution, would usually lower the conductivity, and greatly if their masses differ widely.", "An element's sites are numbered in the order in which the structure lists them.", "Wavevectors q are in the reciprocal axes of the conventional cell.", "The remaining notes are on the crystal's structure and ground state.", "The gap in r²SCAN is typically 20 to 30% too narrow, by our tests."], "caution": "Some of these results are doubtful; see the notes after them.", "values": {"conductivity_W_per_m_K": null}, "structure": {"cell": {"a": 5.999, "c": 24.889}, "sites": [["Ba", "3a", 0, 0, 0], ["Ba", "6c", 0, 0, 0.4183], ["Lu", "6c", 0, 0, 0.157], ["Lu", "6c", 0, 0, 0.2819], ["O", "9d", 0.5498, 0, 0], ["O", "18f", 0.0121, 0.4611, 0.4436]], "relaxed_in": "r²SCAN", "starting_structure": "a calculated one from the Open Quantum Materials Database"}, "ground_state": {"method": "r²SCAN", "program": "dft", "energy_above_hull_meV_per_atom": 8, "magnetic_order": "none"}, "notes_on_the_results": {"notes": ["The conductivity isn't settled, since at 300 K the calculated widths of its phonons are on average 9.3% of their frequencies, and we trust this perturbation theory only up to 8%. The fitted force constants give no imaginary phonon.", "The solution itself came to 1.25 W/(m K), as a mean over directions. That and the figures below may be far off, and count as no values. In our tests, crystals that were too anharmonic mostly came out at 0.4 to 0.9 times their measured conductivities, but CuI at 4 times. The force constants were fitted to the forces in 86 randomly displaced supercells, with Born charges found by perturbation theory with r²SCAN.", "By direction, the solution came to 1.22 W/(m K) in the plane of a and b, and 1.32 along c.", "The heat capacity is 2.20 MJ/(m³ K). In displacements as large as classical thermal motion's, the cubic forces are 15% of the harmonic ones. The strongest bonds set that figure, which says little of a loosely held atom. Over all the modes, most of which carry little heat, the phonons' widths are on average 9.3% of their frequencies. Four-phonon collisions make 17% of the scattering of those that carry the heat.", "Half of the heat is carried by phonons below 49 cm⁻¹, and nine tenths below 284, in a spectrum that reaches 689. Half is carried by free paths of over 3.2 nm, in modes that hold 0.70% of the heat capacity. Half is carried by phonons that are faster than 2.2 km/s, and half by those that live longer than 2.1 ps. These medians follow whichever modes still carry the heat, so more scattering can raise them.", "By frequency, in steps of 50 cm⁻¹ from zero, the shares of the heat are 54, 14, 9, 4, 6, 5, 3 and 2%, with 4% above 400. By branch, counted from the lowest at each wavevector, the first 6 carry 9, 21, 5, 23, 2 and 2%, and the other 42 together 37%.", "These are the 8 modes with the largest shares of the heat on this mesh of 441 wavevectors, each with its number of equivalent wavevectors, its frequency, speed and lifetime, and their joint share: branch 4 at q = (1/7, 0, 0), ×6, 46 cm⁻¹, 4.7 km/s, 9.0 ps, 13.9%; branch 2 at q = (1/7, 0, 0), ×6, 24 cm⁻¹, 2.4 km/s, 14 ps, 5.8%; branch 2 at q = (0, 0, 1/3), ×2, 11 cm⁻¹, 2.4 km/s, 74 ps, 4.1%; branch 4 at q = (0, 1/7, 1/3), ×6, 49 cm⁻¹, 4.2 km/s, 3.8 ps, 3.8%; branch 1 at q = (0, 0, 1/3), ×2, 11 cm⁻¹, 2.3 km/s, 70 ps, 3.7%; branch 2 at q = (0, 1/7, 1/3), ×6, 25 cm⁻¹, 2.2 km/s, 11 ps, 3.4%; branch 4 at q = (1/7, 0, 1/3), ×6, 47 cm⁻¹, 4.0 km/s, 3.2 ps, 2.9%; branch 2 at q = (1/7, 0, 1/3), ×6, 28 cm⁻¹, 2.3 km/s, 8.8 ps, 2.7%. The modes nearest Γ also stand for the longer waves that the mesh misses, so their shares, and those of the lowest frequencies, depend on the mesh. The four-phonon rates are sampled at random, so the lifetime and share of a mode that is scattered mostly that way can be far off.", "It would be 13% higher without four-phonon scattering, the same with one isotope of each element, and the same by relaxation times, which treat every collision as resisting the flow. Tunnelling between modes gives 47% of it, or 0.58 W/(m K), which is left out of the shares of the heat above. Our own correction for the longest sound waves, which phono3py's mesh samples poorly, gives 7% of the conductivity. In grains of 100 nm, whose walls scatter every phonon, it is 1.14 W/(m K), or 91% as much. Of the heat in those grains, tunnelling aside, half is carried below 64 cm⁻¹ and nine tenths below 310, and the lowest three branches carry 32%. With the bulk crystal's tunnelling, the conductivity within such a grain is 1.11 W/(m K) along a, 1.11 along b and 1.20 along c. Tunnelling isn't calculated again for the mean values without four-phonon scattering, with one isotope of each element and in grains, but is held at 0.58 W/(m K).", "By the fitted force constants, the lowest optical mode at Γ is 25 cm⁻¹, moving the atoms mostly along c, with 76% of its kinetic energy on Ba (75% on Ba1) and 17% on O (17% on O2); and the lowest mode of the waves that double the cell, at q = (0, 1/2, 1), is 15 cm⁻¹, moving the atoms mostly along c, with 93% of its kinetic energy on Ba (85% on Ba1). Under 40 cm⁻¹ the fit can be off by tens of cm⁻¹, and can hide a weak instability.", "At 300 K its phonons are strongly damped. Heat then also shifts their frequencies, which is left out, and can change the value by a third or more.", "A separate calculation of its harmonic spectrum, by frozen waves, found no imaginary mode at its own wavevectors.", "The remaining notes are on the crystal's structure and ground state.", "The crystal lies 8 meV per atom above another structure of this formula, one from the Materials Project in space group R3."]}, "run_times": {"this_property": ["Drawing of randomly displaced supercells: 2 s on 4 vCPUs (AMD EPYC).", "r²SCAN single point, 70 runs: from 8 s (64 atoms, 4 k-points) to 32 s (80 atoms, 2×2×2 k-mesh) on 16 vCPUs (AMD EPYC), summing to 17 min.", "r²SCAN single point, 20 runs: from 17 s (48 atoms, 4 k-points) to 29 s (80 atoms, 2 k-points) on 4 vCPUs (AMD EPYC), summing to 7.8 min.", "r²SCAN DFPT permittivity and Born charges with their ground state (16 atoms, 49 k-points, further k-points of its own for the field's response): 19 s on 16 vCPUs (AMD EPYC).", "phono3py and FourPhonon, phonon Boltzmann transport with three-phonon scattering and randomly sampled four-phonon processes, after a fit of force constants to given forces (16 atoms, 441 three-phonon q-points): 3.0 min on 16 vCPUs (Intel Xeon).", "Together these used 5.9 vCPU-hours."]}}